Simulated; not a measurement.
{"formula": "NaOsO3", "space_group": "Pnma", "property": "a first look at the mean thermal expansion and, from orthorhombic up, each axis's", "method": {"name": "quasi-harmonic phonons in a learned potential, starting from the crystal as relaxed in r²SCAN", "program": "the learned potential PET-OMat", "settings": {"potential": "PET-OMat"}, "run_in": "PET-OMat", "by_quantity": ["bulk modulus: PET-OMat, Reuss's bound at 300 K, on a structure that the potential relaxed and DFT didn't", "Grüneisen parameter: PET-OMat, quasi-harmonic to first order, on a structure that the potential relaxed and DFT didn't, at 300 K", "heat capacity: PET-OMat, quasi-harmonic to first order, at constant pressure, on a structure that the potential relaxed and DFT didn't, at 300 K", "linear thermal expansion: PET-OMat, quasi-harmonic to first order, on a structure that the potential relaxed and DFT didn't, at 300 K; a mean over directions", "mean linear thermal expansion: PET-OMat, quasi-harmonic to first order, on a structure that the potential relaxed and DFT didn't; a mean over directions"], "in_general": "The potential, not DFT, relaxes the crystal, whose phonons are calculated with it pulled and pushed. Grüneisen's relation gives the expansion, at the volume of 0 K. A potential's phonons can change erratically with strain. Which axis expands most is often wrong. The potential gives the forces and stresses. Our own scripts relax the crystal and take its compliance and force constants by finite differences, phonopy interpolates those, and the scripts sum over the modes.", "caveats": ["The phonons are on a dense mesh, with the crystal pulled and pushed a little. The axes are those of its cell in Pnma, with a = 5.42, b = 7.65 and c = 5.38 Å. The values along them are very unsure: the length of our pulls alone can part two equivalent directions by 10 × 10⁻⁶/K, as it did when hcp Zr was treated as orthorhombic. It leaves out electrons, spins, defects, melting and other changes of phase, and any anharmonicity beyond the modes' shift with strain.", "This first-order formula was chosen here over the full quasi-harmonic one because it matched measured expansions better, and this crystal may have been among those compared."]}, "values": {"mean_linear_thermal_expansion_at_300_K_by_a_learned_potential_in_10⁻⁶/K": 11.4, "mean_linear_thermal_expansion_from_300_to_1000_K_by_a_learned_potential_in_10⁻⁶/K": 13.0, "mean_Grüneisen_parameter_at_300_K_by_a_learned_potential": 1.66, "thermal_pressure_coefficient_at_300_K_by_a_learned_potential_in_MPa/K": 5.01, "Reuss_bulk_modulus_at_300_K_by_a_learned_potential_in_GPa": "143.9 (and 151.9 at 0 K without vibrations)", "heat_capacity_at_constant_pressure_at_300_K_by_a_learned_potential_in_J/(K·mol_of_atoms)": 20.8, "thermal_expansion_along_a_at_300_K_by_a_learned_potential_in_10⁻⁶/K": 9.8, "thermal_expansion_along_b_at_300_K_by_a_learned_potential_in_10⁻⁶/K": 7.5, "thermal_expansion_along_c_at_300_K_by_a_learned_potential_in_10⁻⁶/K": 16.8}, "structure": {"cell": {"a": 5.376, "b": 7.562, "c": 5.314}, "sites": [["Na", "4c", 0.0387, 0.25, 0.491], ["Os", "4a", 0, 0, 0], ["O", "4c", 0.4869, 0.25, 0.5813], ["O", "8d", 0.2087, 0.5413, 0.7071]], "relaxed_in": "r²SCAN", "starting_structure": "a calculated one from the Materials Project"}, "notes_on_the_results": {"notes": ["Thermal expansion, quasi-harmonic to first order, in the learned potential PET-OMat, which learned PBE. The potential itself relaxed the crystal, to 11.16 Å³ per atom, and every value here is for that structure, which DFT didn't relax. The phonons are on a dense mesh, with the crystal pulled and pushed a little. The axes are those of its cell in Pnma, with a = 5.42, b = 7.65 and c = 5.38 Å. The values along them are very unsure: the length of our pulls alone can part two equivalent directions by 10 × 10⁻⁶/K, as it did when hcp Zr was treated as orthorhombic. It leaves out electrons, spins, defects, melting and other changes of phase, and any anharmonicity beyond the modes' shift with strain. PET-OMat takes no spins as input, and learned mostly from parallel ones.", "At 300 K the mean linear coefficient is 11.4 × 10⁻⁶/K: 9.8 along a, 7.5 along b and 16.8 along c. The mean coefficient is 5.1 at 100 K, 9.4 at 200 K, 12.3 at 400 K, 12.8 at 500 K, 13.3 at 700 K and 13.6 at 1000 K, and averages 13.0 from 300 to 1000 K. The modes and the stiffness are kept as at 0 K, so a real crystal's coefficient usually rises further when hot.", "At 300 K the coefficient is the mean Grüneisen parameter, 1.66, times the heat capacity, 3.02 J/(K cm³), over three times the bulk modulus, 146.9 GPa by Reuss's bound, all at the volume that zero-point motion gives at 0 K. The first two multiply to the thermal pressure coefficient, by which the pressure rises at fixed volume: 5.01 MPa/K.", "The lowest third of the modes, at 139 cm⁻¹ on average and with 43% of their kinetic energy on Os, have a Grüneisen parameter of 1.49, and add 4.0 × 10⁻⁶/K to the mean coefficient. For the middle third (255 cm⁻¹, 61% on O) those are 1.90 and 4.7, and for the highest (510 cm⁻¹, 95% on O) 1.57 and 2.7.", "If the cell were held, the thermal pressure would grow by 4.96 along a, 4.18 along b and 5.76 along c, in MPa/K. The compliances that turn that into strain, at the volume of 0 K, are S₁₁ = 5.77, S₂₂ = 3.36, S₃₃ = 5.50, S₁₂ = −0.84, S₁₃ = −2.66 and S₂₃ = −0.41 per TPa.", "Zero-point motion changes the static crystal's volume by +0.92%, and warming to 300 K by a further +0.60%. That takes the bulk modulus from the static crystal's 151.9 GPa to 143.9. The heat capacity at 300 K is 20.5 J/(K·mol of atoms) at constant volume, and 20.8 at constant pressure."]}, "run_times": {"this_calculation": ["The learned potential PET-OMat, relaxation (20 atoms): 13 s on 4 vCPUs (AMD EPYC).", "The learned potential PET-OMat, relaxation, and quasi-harmonic phonons in supercells (20-atom unit cell): 6.2 min on 4 vCPUs (AMD EPYC).", "Together these used 26 vCPU-minutes."]}}